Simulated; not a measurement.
{"formula": "Zr3GeO8", "space_group": "I-42m", "property": "phonon-limited carrier mobility", "of": {"carriers": "electrons"}, "method": {"name": "Iterated Boltzmann equation with all phonons and electron–phonon matrix elements in PBEsol at the structure given, dipoles and quadrupoles included, on bands that our own script fitted to HSE06's, with spin–orbit coupling in the bands but not in the permittivities", "program": "ABINIT 10.8.3, and our DFT code for HSE06's bands", "known_error": "It leaves out defects and polarons, and in our tests on oxides of early transition metals, for KTaO₃'s and anatase's electrons, it gave five and eight times the measured mobilities."}, "notes": ["The conductivity mass is the harmonic mean over three axes.", "In an oxide whose conduction band is made of d states, as this one's may be, the electrons drag a distortion of the lattice along. This calculation leaves that out, and gave two such oxides five and eight times their measured mobilities.", "Values without an axis are means over directions.", "The remaining notes are on the crystal's structure and ground state.", "The gap in r²SCAN is typically 20 to 30% too narrow, by our tests."], "caution": "Some of these results are doubtful; see the notes after them.", "values": {"drift_mobility_300K_cm2_per_V_s": 14, "drift_mobility_by_axis_300K_cm2_per_V_s": {"a": 17, "c": 6.8}, "weighted_mobility_300K_cm2_per_V_s": 56, "diffusion_coefficient_300K_cm2_per_s": 0.36, "momentum_relaxation_time_300K_fs": 11, "acoustic_branches_share_of_resistance_to_nearest_5_percent": null, "conductivity_mass_300K_in_electron_masses": 1.4, "conductivity_mass_by_axis_300K_in_electron_masses": {"a": 1.1, "c": 3.6}, "density_of_states_mass_of_all_valleys_300K_in_electron_masses": 2.6, "effective_density_of_states_300K_1e19_per_cm3": 10, "modelled_seebeck_coefficient_at_1e18_per_cm3_300K_microvolt_per_K": -570, "modelled_highest_power_factor_300K_microwatt_per_cm_K2": null, "electronic_permittivity": 4.5, "static_permittivity": 23.9, "highest_phonon_energy_meV": 99}, "structure": {"cell": {"a": 5.015, "c": 10.493}, "sites": [["Zr", "2a", 0, 0, 0], ["Zr", "4d", 0, 0.5, 0.25], ["Ge", "2b", 0, 0, 0.5], ["O", "8i", 0.1961, 0.1961, 0.1598], ["O", "8i", 0.2132, 0.2132, 0.4113]], "relaxed_in": "r²SCAN", "starting_structure": "a measured one from the Crystallography Open Database"}, "ground_state": {"method": "r²SCAN", "program": "our DFT code", "energy_above_hull_meV_per_atom": 2, "magnetic_order": "none"}, "notes_on_the_results": {"notes": ["Along at least one direction, the mobility isn't converged.", "The power factor isn't converged with the carriers' mesh of wavevectors.", "Of the electrons, 93% lie in two valleys at the zone-boundary point k = (0.5, 0.5, 0) in the cell's reciprocal vectors and 7% in four valleys near k = (0.5, 0, 0) in the cell's reciprocal vectors (66 meV further from the gap). The valleys' places and number are PBEsol's. HSE06 can misplace one valley against another by 0.1 eV, which could change the mobility severalfold.", "The acoustic phonons (the three lowest branches) cause about 10% of the resistance, as found by a run with them alone, though its mesh may be too coarse for that to hold.", "The permittivities are PBEsol's, with its gap widened by 1.69 eV, as much as HSE06 widens it between PBEsol's edges. With so large a part from the lattice, this calculation tends to overstate the static permittivity, sometimes twofold or more. 1/ε∞ − 1/ε₀, together with the polar phonons' energy, sets how strongly those of long wavelength scatter. The polar phonons that scatter most may lie below the highest. At shorter wavelengths the scattering keeps more of PBEsol's own screening.", "The Seebeck coefficient and the power factor are from a model with these carriers alone, in which the conductivity is a power of the energy, fitted to the Boltzmann equation's solution. The power factor is the highest within the doping that the model covers, at about 10²⁰ per cm³. The model leaves out scattering by dopants, screening by their carriers, and phonon drag. It also takes all the valleys as one band. Where some lie a little further from the gap, as here, that can leave the power factor too low, by as much as half. In our tests on 19 samples of seven crystals, within the doping that it covers, the model gave 0.3 to 1.4 times the measured Seebeck coefficients, and typically 0.8 times. It gave 1.2 to 6 times four measured power factors. Whether a crystal with so wide a gap can be doped that far isn't calculated. With a third as many wavevectors the power factor is 70% higher, so it isn't converged and is probably too high.", "With PBEsol's own bands (conductivity mass 1.5 mₑ) and electronic permittivity (5.2), the mobility would be about 0.75 times as high. With a third as many wavevectors for the carriers, the mobility is 14% higher, so a finer mesh would probably lower it further. That is for the mean. The coarser mesh gives 19 in the basal plane and 9 along c, so the mobility isn't converged along c. That coarser mesh, or one like it, gave the acoustic phonons' share and the values on PBEsol's own bands, which may be far off, so the share isn't among the values.", "The carriers' mesh leaves some of these values rough, and a second run, on a finer one, gave no result that could be used. The first run's two meshes differ by a factor of over 1.5 in the power factor, which therefore isn't among the values.", "The power factor comes out at 6.8 μW/(cm K²)."]}, "run_times": {"this_property": ["ABINIT, PBEsol search for band valleys with its ground state (12 atoms, bands with spin–orbit coupling): 59 min on 32 vCPUs (AMD EPYC).", "ABINIT, PBEsol DFPT electron–phonon coupling with its ground state and iterative Boltzmann mobilities (12 atoms, 3×3×3 q-mesh, k-meshes up to 18×18×18 near the band edge, bands with spin–orbit coupling): 10 h on 60 vCPUs (AMD EPYC).", "ABINIT, PBEsol DFPT electron–phonon coupling with its ground state and iterative Boltzmann mobilities, unfinished (12 atoms, 3×3×3 q-mesh, bands with spin–orbit coupling): 20 h on 60 vCPUs (Intel Xeon)."]}}